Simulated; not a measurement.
{"formula": "FeCo4Ir", "space_group": "P4/mmm", "property": "plasma frequency and Fermi velocity", "method": {"name": "r²SCAN", "program": "The DFT code and BoltzTraP2 26.3.1", "known_error": "In our tests on 28 metals, its plasma frequencies missed the measured ones by 13% in the median and were mostly too high, most of all in the magnets Fe and FeSn, at 1.7 and 2.6 times the measured."}, "notes": ["BoltzTraP2 interpolated the bands from 270 irreducible k-points. The sums over the Fermi surface are at 300 K, without spin–orbit coupling. The plasma frequency is Drude's, unscreened. All electrons are taken to have one mean free path λ, which isn't calculated. Correlations that make electrons heavier are left out.", "These are the figures of the magnetic order that is given, and can change much with that order.", "The remaining notes are on the crystal's structure and ground state.", "r²SCAN puts the magnetic metals Cr, Fe and Co too low in energy beside many of their compounds, so one that has been made can seem unstable, most of all where that element is among its competing phases.", "The magnetic orders were compared without spin–orbit coupling, which is strong on Ir, and can change which is lowest.", "r²SCAN can give a metal moments that are too large, or that the real one lacks, and can choose the wrong order."], "caution": "The crystal's structure or ground state is in some doubt; see the notes after the results.", "values": {"plasma_frequency_eV": 6.23, "rms_fermi_velocity_1e5_m_per_s": 5.15, "resistivity_times_mean_free_path_1e-16_ohm_m2": 8.09, "lowest_plasma_frequency_eV": 5.93, "highest_plasma_frequency_eV": 6.38, "resistivity_times_mean_free_path_along_best_axis_1e-16_ohm_m2": 6.86, "resistivity_times_mean_free_path_along_worst_axis_1e-16_ohm_m2": 12.6, "spin_polarisation_of_current_percent": 46}, "structure": {"cell": {"a": 2.84, "c": 8.798}, "sites": [["Fe", "1a", 0, 0, 0], ["Co", "2g", 0, 0, 0.3175], ["Co", "2h", 0.5, 0.5, 0.1607], ["Ir", "1d", 0.5, 0.5, 0.5]], "relaxed_in": "r²SCAN", "starting_structure": "a calculated one from the Alexandria database"}, "ground_state": {"method": "r²SCAN", "program": "dft", "energy_above_hull_meV_per_atom": 23, "magnetic_order": "ferromagnetic"}, "notes_on_the_results": {"notes": ["The plasma frequency is 6.38 eV in the ab plane and 5.93 along c, with a root mean square of 6.23.", "The resistivity times λ is 6.86 × 10⁻¹⁶ Ω m² in the ab plane and 12.6 along c, with a harmonic mean of 8.09.", "The mean plasma frequency is 5.32 eV for the majority spin and 3.25 eV for the minority spin, which add in squares. In these sums the two spins have 0.13 and 0.53 states per eV and atom, with root-mean-square velocities of 9.99 and 2.99 × 10⁵ m/s. With one relaxation time, the current's spin polarisation is 46%, in favour of the majority spin.", "The remaining notes are on the crystal's structure and ground state.", "The crystal's relaxation moved far from the starting structure.", "The crystal's relaxation began in space group Pmmm with 6 atoms in the primitive cell, and ended within 0.03 Å of the higher symmetry of space group P4/mmm."]}, "run_times": {"this_property": ["r²SCAN single point with band energies (6 atoms, 1,152 k-points, bands at 112 k-points, spin-polarised): 23 s on 4 vCPUs (AMD EPYC).", "r²SCAN single point with band energies, 2 runs (6 atoms, 1,152 k-points, spin-polarised): 15 s (bands at 320 k-points) and 17 s (bands at 270 k-points) on 16 vCPUs (Intel Xeon).", "BoltzTraP2, band interpolation and Boltzmann transport, 2 runs (6 atoms, 14 bands): 30 s (112 irreducible k-points) and 32 s (270 irreducible k-points) on 4 vCPUs (AMD EPYC).", "Together these used 14 vCPU-minutes."]}}